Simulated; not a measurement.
{"material": "amorphous Ca₀.₆Sr₀.₄O₁ on GaN", "family": "amorphous insulators on GaN and silicon carbide", "design": {"channel": "GaN", "host": "Ca", "guest": "Sr", "share": 0.4, "nitrogen": 0}, "what": "one periodic stack of partly crystallised Ca₀.₆Sr₀.₄O₁ and GaN(0001), with two interfaces", "formula": "Ca33Ga120Sr22H18N120O64", "method": "Quenched from the melt with the learned potential PET-MAD, and partly relaxed in r²SCAN with the channel's inner planes held. The barriers use this stack's line-up, HSE06 edges for the channel, and dielectric-dependent PBE0 edges for the vibrating glass. The channel is two mirrored halves, whose backs are capped with hydrogen and face each other across a gap.", "check_against_measurements": {"summary": "Barriers for holes were compared with 18 photoemission values from three groups, mostly of simple oxides on GaN. A change of insulator within one group's values was 0.63 eV off, against 1.03 eV for predicting no change, but among the metal oxides alone it was hardly better than predicting no change. Barriers for electrons failed the same check (1.6 eV off, no better than no change), and oxynitrides, the interface's own dipole and the other properties are unchecked.", "properties": {"barrier for holes": {"bar": "missed, with an error in a change of 0.63 eV, where 0.5 was allowed and predicting no change gives 1.03", "least_change_taken_as_resolved": "0.65 eV"}}, "failed": {"barrier for electrons": "an error in a change of 1.63 eV, against a bar of 0.50 and 1.60 for predicting no change"}}, "known_limit": "Against 12 measured cases on GaN and SiC, ten of this method's conduction edges were within about 0.8 eV, as often high as low. MgO's was about 3 eV too low, and that of an oxide of Al and Ti 1.5 eV too high. So a change in the barrier for electrons between insulators was no better than predicting none.", "caveats": ["By our own rule, a cell is partly crystallised if its cations' strongest Bragg peak is over half a perfect crystal's. Glassy ones have 0.15 to 0.4 of it, and some lie between.", "The hybrid's gaps of these glasses can miss those of real films by about 2 eV either way. Silica's is 9.9 eV against a measured 8.9 (Afanas'ev and Stesmans, 2000), and MgO's barriers on GaN are 2.3 eV for holes and 0.1 for electrons, against a measured 1.2 and 2.8 (Supardan and colleagues, 2019)."], "caution": "Some of these results are doubtful; see the notes after them.", "quench_ps": 13.8, "partly_crystallised": true, "strongest_bragg_peak_of_the_cations": 0.529, "barriers_ev": {"electrons": 0.7, "holes": 0.693}, "r2scan_gap_at_one_k_point_ev": 1.999, "largest_force_left_ev_angstrom": 0.093, "structure_from_learned_potential": {"lattice_angstrom": [[9.567, 5.524, 0.0], [-9.567, 5.524, 0.0], [0.0, 0.0, 51.659]], "sites_fractional": [["Ga", 0.9982, 0.4884, 0.5455], ["Ga", 0.1689, 0.8341, 0.5357], ["Ga", 0.0028, 0.0127, 0.5452], ["Ga", 0.1861, 0.3388, 0.5449], ["Ga", 0.3362, 0.6805, 0.5449], ["Ga", 0.332, 0.1561, 0.5456], ["Ga", 0.5019, 0.5012, 0.5372], ["Ga", 0.6685, 0.8211, 0.5456], ["Ga", 0.5242, 0.0087, 0.5449], ["Ga", 0.6708, 0.3513, 0.5452], ["Ga", 0.8538, 0.6736, 0.5461], ["Ga", 0.8316, 0.1664, 0.5368], ["N", 0.1615, 0.6607, 0.5308], ["N", 0.3462, 0.9972, 0.531], ["N", 0.1736, 0.168, 0.5311], ["N", 0.34, 0.514, 0.5303], ["N", 0.5096, 0.836, 0.5316], ["N", 0.4946, 0.3283, 0.5311], ["N", 0.679, 0.6623, 0.5307], ["N", 0.8286, 0.9951, 0.531], ["N", 0.6732, 0.184, 0.5298], ["N", 0.8424, 0.5047, 0.5314], ["N", 0.0062, 0.8465, 0.5303], ["N", 0.0101, 0.3287, 0.5311], ["Ga", 0.1659, 0.6636, 0.4925], ["Ga", 0.3372, 0.0021, 0.4926], ["Ga", 0.1674, 0.1664, 0.4936], ["Ga", 0.3325, 0.5017, 0.4925], ["Ga", 0.5016, 0.8338, 0.4938], ["Ga", 0.4995, 0.3311, 0.4928], ["Ga", 0.67, 0.6678, 0.4927], ["Ga", 0.8325, 0.9974, 0.4928], ["Ga", 0.6658, 0.1689, 0.4922], ["Ga", 0.8345, 0.5007, 0.4938], ["Ga", 0.9981, 0.8347, 0.4925], ["Ga", 0.0029, 0.3344, 0.4928], ["N", 0.0, 0.5, 0.4805], ["N", 0.1667, 0.8333, 0.4805], ["N", 0.0, 0.0, 0.4805], ["N", 0.1667, 0.3333, 0.4805], ["N", 0.3333, 0.6667, 0.4805], ["N", 0.3333, 0.1667, 0.4805], ["N", 0.5, 0.5, 0.4805], ["N", 0.6667, 0.8333, 0.4805], ["N", 0.5, 0.0, 0.4805], ["N", 0.6667, 0.3333, 0.4805], ["N", 0.8333, 0.6667, 0.4805], ["N", 0.8333, 0.1667, 0.4805], ["Ga", 0.0, 0.5, 0.4426], ["Ga", 0.1667, 0.8333, 0.4426], ["Ga", 0.0, 0.0, 0.4426], ["Ga", 0.1667, 0.3333, 0.4426], ["Ga", 0.3333, 0.6667, 0.4426], ["Ga", 0.3333, 0.1667, 0.4426], ["Ga", 0.5, 0.5, 0.4426], ["Ga", 0.6667, 0.8333, 0.4426], ["Ga", 0.5, 0.0, 0.4426], ["Ga", 0.6667, 0.3333, 0.4426], ["Ga", 0.8333, 0.6667, 0.4426], ["Ga", 0.8333, 0.1667, 0.4426], ["N", 0.1667, 0.6667, 0.4302], ["N", 0.3333, 1.0, 0.4302], ["N", 0.1667, 0.1667, 0.4302], ["N", 0.3333, 0.5, 0.4302], ["N", 0.5, 0.8333, 0.4302], ["N", 0.5, 0.3333, 0.4302], ["N", 0.6667, 0.6667, 0.4302], ["N", 0.8333, 1.0, 0.4302], ["N", 0.6667, 0.1667, 0.4302], ["N", 0.8333, 0.5, 0.4302], ["N", 0.0, 0.8333, 0.4302], ["N", 1.0, 0.3333, 0.4302], ["Ga", 0.1667, 0.6667, 0.3923], ["Ga", 0.3333, 1.0, 0.3923], ["Ga", 0.1667, 0.1667, 0.3923], ["Ga", 0.3333, 0.5, 0.3923], ["Ga", 0.5, 0.8333, 0.3923], ["Ga", 0.5, 0.3333, 0.3923], ["Ga", 0.6667, 0.6667, 0.3923], ["Ga", 0.8333, 1.0, 0.3923], ["Ga", 0.6667, 0.1667, 0.3923], ["Ga", 0.8333, 0.5, 0.3923], ["Ga", 0.0, 0.8333, 0.3923], ["Ga", 1.0, 0.3333, 0.3923], ["N", 0.0, 0.5, 0.3799], ["N", 0.1667, 0.8333, 0.3799], ["N", 0.0, 0.0, 0.3799], ["N", 0.1667, 0.3333, 0.3799], ["N", 0.3333, 0.6667, 0.3799], ["N", 0.3333, 0.1667, 0.3799], ["N", 0.5, 0.5, 0.3799], ["N", 0.6667, 0.8333, 0.3799], ["N", 0.5, 0.0, 0.3799], ["N", 0.6667, 0.3333, 0.3799], ["N", 0.8333, 0.6667, 0.3799], ["N", 0.8333, 0.1667, 0.3799], ["Ga", 0.0, 0.5, 0.342], ["Ga", 0.1667, 0.8333, 0.342], ["Ga", 0.0, 0.0, 0.342], ["Ga", 0.1667, 0.3333, 0.342], ["Ga", 0.3333, 0.6667, 0.342], ["Ga", 0.3333, 0.1667, 0.342], ["Ga", 0.5, 0.5, 0.342], ["Ga", 0.6667, 0.8333, 0.342], ["Ga", 0.5, 0.0, 0.342], ["Ga", 0.6667, 0.3333, 0.342], ["Ga", 0.8333, 0.6667, 0.342], ["Ga", 0.8333, 0.1667, 0.342], ["N", 0.1667, 0.6667, 0.3296], ["N", 0.3333, 1.0, 0.3296], ["N", 0.1667, 0.1667, 0.3296], ["N", 0.3333, 0.5, 0.3296], ["N", 0.5, 0.8333, 0.3296], ["N", 0.5, 0.3333, 0.3296], ["N", 0.6667, 0.6667, 0.3296], ["N", 0.8333, 1.0, 0.3296], ["N", 0.6667, 0.1667, 0.3296], ["N", 0.8333, 0.5, 0.3296], ["N", 0.0, 0.8333, 0.3296], ["N", 1.0, 0.3333, 0.3296], ["H", 0.3333, 1.0, 0.3099], ["H", 0.1667, 0.1667, 0.3099], ["H", 0.3333, 0.5, 0.3099], ["H", 0.5, 0.8333, 0.3099], ["H", 0.6667, 0.6667, 0.3099], ["H", 0.6667, 0.1667, 0.3099], ["H", 0.8333, 0.5, 0.3099], ["H", 0.0, 0.8333, 0.3099], ["H", 1.0, 0.3333, 0.3099], ["Ga", 0.9816, 0.4776, 0.0019], ["Ga", 0.16, 0.8344, 0.9988], ["Ga", 0.002, 0.0095, 0.9989], ["Ga", 0.1716, 0.3366, 0.9995], ["Ga", 0.3291, 0.6726, 0.9987], ["Ga", 0.3409, 0.1641, 0.9983], ["Ga", 0.4961, 0.4992, 0.9978], ["Ga", 0.6658, 0.827, 0.9952], ["Ga", 0.5038, 0.9988, 0.9977], ["Ga", 0.6639, 0.3351, 0.0105], ["Ga", 0.83, 0.6607, 0.9986], ["Ga", 0.8338, 0.1662, 0.0065], ["N", 0.1514, 0.6586, 0.0111], ["N", 0.3347, 0.9942, 0.0115], ["N", 0.1745, 0.1693, 0.0117], ["N", 0.3338, 0.5062, 0.0119], ["N", 0.5039, 0.8341, 0.011], ["N", 0.4964, 0.3335, 0.0133], ["N", 0.6652, 0.664, 0.0112], ["N", 0.8279, 0.996, 0.0118], ["N", 0.6664, 0.167, 0.0135], ["N", 0.8311, 0.5006, 0.0149], ["N", 0.9936, 0.8356, 0.0114], ["N", 0.0027, 0.3266, 0.0147], ["Ga", 0.1658, 0.6667, 0.0494], ["Ga", 0.3332, 0.999, 0.0494], ["Ga", 0.1677, 0.167, 0.0495], ["Ga", 0.3337, 0.5015, 0.0495], ["Ga", 0.5012, 0.8329, 0.0489], ["Ga", 0.4953, 0.3337, 0.0513], ["Ga", 0.6662, 0.6665, 0.049], ["Ga", 0.8322, 0.9962, 0.0503], ["Ga", 0.6649, 0.1636, 0.0521], ["Ga", 0.8361, 0.5038, 0.0522], ["Ga", 0.9995, 0.8338, 0.0494], ["Ga", 0.0024, 0.3339, 0.0518], ["N", 0.0, 0.5, 0.0627], ["N", 0.1667, 0.8333, 0.0627], ["N", 0.0, 0.0, 0.0627], ["N", 0.1667, 0.3333, 0.0627], ["N", 0.3333, 0.6667, 0.0627], ["N", 0.3333, 0.1667, 0.0627], ["N", 0.5, 0.5, 0.0627], ["N", 0.6667, 0.8333, 0.0627], ["N", 0.5, 0.0, 0.0627], ["N", 0.6667, 0.3333, 0.0627], ["N", 0.8333, 0.6667, 0.0627], ["N", 0.8333, 0.1667, 0.0627], ["Ga", 0.0, 0.5, 0.1006], ["Ga", 0.1667, 0.8333, 0.1006], ["Ga", 0.0, 0.0, 0.1006], ["Ga", 0.1667, 0.3333, 0.1006], ["Ga", 0.3333, 0.6667, 0.1006], ["Ga", 0.3333, 0.1667, 0.1006], ["Ga", 0.5, 0.5, 0.1006], ["Ga", 0.6667, 0.8333, 0.1006], ["Ga", 0.5, 0.0, 0.1006], ["Ga", 0.6667, 0.3333, 0.1006], ["Ga", 0.8333, 0.6667, 0.1006], ["Ga", 0.8333, 0.1667, 0.1006], ["N", 0.1667, 0.6667, 0.1129], ["N", 0.3333, 1.0, 0.1129], ["N", 0.1667, 0.1667, 0.1129], ["N", 0.3333, 0.5, 0.1129], ["N", 0.5, 0.8333, 0.1129], ["N", 0.5, 0.3333, 0.1129], ["N", 0.6667, 0.6667, 0.1129], ["N", 0.8333, 1.0, 0.1129], ["N", 0.6667, 0.1667, 0.1129], ["N", 0.8333, 0.5, 0.1129], ["N", 0.0, 0.8333, 0.1129], ["N", 1.0, 0.3333, 0.1129], ["Ga", 0.1667, 0.6667, 0.1508], ["Ga", 0.3333, 1.0, 0.1508], ["Ga", 0.1667, 0.1667, 0.1508], ["Ga", 0.3333, 0.5, 0.1508], ["Ga", 0.5, 0.8333, 0.1508], ["Ga", 0.5, 0.3333, 0.1508], ["Ga", 0.6667, 0.6667, 0.1508], ["Ga", 0.8333, 1.0, 0.1508], ["Ga", 0.6667, 0.1667, 0.1508], ["Ga", 0.8333, 0.5, 0.1508], ["Ga", 0.0, 0.8333, 0.1508], ["Ga", 1.0, 0.3333, 0.1508], ["N", 0.0, 0.5, 0.1632], ["N", 0.1667, 0.8333, 0.1632], ["N", 0.0, 0.0, 0.1632], ["N", 0.1667, 0.3333, 0.1632], ["N", 0.3333, 0.6667, 0.1632], ["N", 0.3333, 0.1667, 0.1632], ["N", 0.5, 0.5, 0.1632], ["N", 0.6667, 0.8333, 0.1632], ["N", 0.5, 0.0, 0.1632], ["N", 0.6667, 0.3333, 0.1632], ["N", 0.8333, 0.6667, 0.1632], ["N", 0.8333, 0.1667, 0.1632], ["Ga", 0.0, 0.5, 0.2011], ["Ga", 0.1667, 0.8333, 0.2011], ["Ga", 0.0, 0.0, 0.2011], ["Ga", 0.1667, 0.3333, 0.2011], ["Ga", 0.3333, 0.6667, 0.2011], ["Ga", 0.3333, 0.1667, 0.2011], ["Ga", 0.5, 0.5, 0.2011], ["Ga", 0.6667, 0.8333, 0.2011], ["Ga", 0.5, 0.0, 0.2011], ["Ga", 0.6667, 0.3333, 0.2011], ["Ga", 0.8333, 0.6667, 0.2011], ["Ga", 0.8333, 0.1667, 0.2011], ["N", 0.1667, 0.6667, 0.2135], ["N", 0.3333, 1.0, 0.2135], ["N", 0.1667, 0.1667, 0.2135], ["N", 0.3333, 0.5, 0.2135], ["N", 0.5, 0.8333, 0.2135], ["N", 0.5, 0.3333, 0.2135], ["N", 0.6667, 0.6667, 0.2135], ["N", 0.8333, 1.0, 0.2135], ["N", 0.6667, 0.1667, 0.2135], ["N", 0.8333, 0.5, 0.2135], ["N", 0.0, 0.8333, 0.2135], ["N", 1.0, 0.3333, 0.2135], ["H", 0.3333, 1.0, 0.2332], ["H", 0.1667, 0.1667, 0.2332], ["H", 0.3333, 0.5, 0.2332], ["H", 0.5, 0.8333, 0.2332], ["H", 0.6667, 0.6667, 0.2332], ["H", 0.6667, 0.1667, 0.2332], ["H", 0.8333, 0.5, 0.2332], ["H", 0.0, 0.8333, 0.2332], ["H", 1.0, 0.3333, 0.2332], ["O", 0.6572, 0.4034, 0.5787], ["Ca", 0.6612, 0.0822, 0.6588], ["O", 0.885, 0.1667, 0.6845], ["O", 0.3774, 0.1661, 0.9639], ["O", 0.0897, 0.6361, 0.6307], ["O", 0.3449, 0.7963, 0.7427], ["Sr", 0.4348, 0.9814, 0.7109], ["O", 0.9753, 0.4283, 0.5792], ["O", 0.4313, 0.9626, 0.6317], ["O", 0.2019, 0.1886, 0.6816], ["O", 0.0851, 0.9536, 0.6298], ["O", 0.3029, 0.3383, 0.8016], ["O", 0.7643, 0.9626, 0.6315], ["Ca", 0.687, 0.8089, 0.8155], ["Sr", 0.1123, 0.6484, 0.7128], ["Ca", 0.4756, 0.3118, 0.7153], ["O", 0.1529, 0.0191, 0.7917], ["O", 0.6586, 0.7566, 0.579], ["Ca", 0.8664, 0.8458, 0.6035], ["O", 0.2136, 0.8521, 0.6853], ["O", 0.1634, 0.3477, 0.9648], ["Sr", 0.3273, 0.539, 0.9392], ["Sr", 0.3954, 0.3025, 0.8968], ["O", 0.9142, 0.4023, 0.9691], ["Ca", 0.985, 0.0739, 0.6557], ["Ca", 0.2049, 0.8658, 0.7666], ["Ca", 0.0274, 0.8492, 0.8206], ["Sr", 0.5076, 0.5187, 0.7679], ["Sr", 0.3228, 0.7419, 0.6574], ["O", 0.1021, 0.7964, 0.8617], ["O", 0.8941, 0.5496, 0.6837], ["Ca", 0.0908, 0.6147, 0.8384], ["Ca", 0.2851, 0.1646, 0.8259], ["O", 0.3253, 0.0859, 0.7369], ["Ca", 0.9832, 0.739, 0.6562], ["O", 0.7543, 0.6256, 0.6309], ["O", 0.5577, 0.8595, 0.6853], ["Ca", 0.3733, 0.5444, 0.824], ["O", 0.5458, 0.5219, 0.6853], ["Ca", 0.8648, 0.5158, 0.6042], ["O", 0.2419, 0.5584, 0.8554], ["Ca", 0.6577, 0.4069, 0.6591], ["O", 0.3101, 0.705, 0.9647], ["Ca", 0.2388, 0.1921, 0.7604], ["Sr", 0.7708, 0.6322, 0.7122], ["O", 0.1387, 0.2571, 0.9073], ["Sr", 0.6915, 0.2556, 0.88], ["Ca", 0.332, 0.4041, 0.6576], ["O", 0.8606, 0.7731, 0.9063], ["Ca", 0.55, 0.8496, 0.7644], ["O", 0.6586, 0.4157, 0.9068], ["Ca", 0.2031, 0.1823, 0.9456], ["Sr", 0.3213, 0.082, 0.6563], ["O", 0.2153, 0.5175, 0.6895], ["Ca", 0.656, 0.7379, 0.657], ["Sr", 0.6729, 0.3014, 0.9478], ["O", 0.6226, 0.0536, 0.5761], ["O", 0.7809, 0.9871, 0.7879], ["O", 0.1367, 0.8402, 0.9632], ["Ca", 0.4367, 0.619, 0.7105], ["Sr", 0.1928, 0.8449, 0.6005], ["O", 0.0854, 0.7005, 0.8], ["O", 0.9957, 0.7567, 0.7424], ["Ca", 0.7751, 0.9582, 0.7063], ["Ca", 0.6318, 0.9597, 0.9328], ["O", 0.8199, 0.73, 0.7991], ["Ca", 0.3411, 0.9654, 0.9426], ["O", 0.4916, 0.5748, 0.9044], ["O", 0.7603, 0.2933, 0.6325], ["O", 0.2648, 0.369, 0.5772], ["O", 0.985, 0.049, 0.5792], ["Sr", 0.0088, 0.1497, 0.8024], ["Ca", 0.4288, 0.7051, 0.8801], ["O", 0.491, 0.6924, 0.7936], ["O", 0.5403, 0.1959, 0.6831], ["Sr", 0.197, 0.5077, 0.6041], ["Sr", 0.8682, 0.5766, 0.775], ["Ca", 0.5496, 0.5187, 0.6049], ["O", 0.0012, 0.044, 0.9643], ["O", 0.0886, 0.2828, 0.6304], ["O", 0.873, 0.8547, 0.6836], ["O", 0.0573, 0.0652, 0.8413], ["Sr", 0.0366, 0.0078, 0.8861], ["Ca", 0.8756, 0.8837, 0.7623], ["Sr", 0.6807, 0.6133, 0.8764], ["O", 0.4371, 0.6161, 0.632], ["O", 0.313, 0.0965, 0.5793], ["Ca", 0.0868, 0.3979, 0.882], ["O", 0.9159, 0.4397, 0.864], ["Ca", 0.1221, 0.2864, 0.7098], ["O", 0.553, 0.0415, 0.9637], ["Sr", 0.1048, 0.9709, 0.7098], ["Sr", 0.5371, 0.8467, 0.6041], ["O", 0.3178, 0.7234, 0.5784], ["Sr", 0.9656, 0.6193, 0.8954], ["Ca", 0.6552, 0.6138, 0.9376], ["O", 0.4834, 0.4792, 0.9631], ["O", 0.6848, 0.818, 0.9599], ["O", 0.6568, 0.4556, 0.746], ["Ca", 0.3164, 0.9621, 0.8792], ["O", 0.4396, 0.3157, 0.6309], ["O", 0.337, 0.3982, 0.7342], ["Ca", 0.1913, 0.1773, 0.6029], ["O", 0.7659, 0.1867, 0.9193], ["O", 0.429, 0.1804, 0.8609], ["Ca", 0.9805, 0.2888, 0.9384], ["O", 0.9385, 0.7133, 0.5784], ["Sr", 0.5369, 0.1855, 0.6036], ["Ca", 0.081, 0.619, 0.9543], ["Sr", 0.8715, 0.1803, 0.6017], ["O", 0.094, 0.5201, 0.9177], ["O", 0.024, 0.0923, 0.7403], ["O", 0.4452, 0.8954, 0.9036], ["O", 0.6607, 0.7714, 0.7379], ["O", 0.2434, 0.0474, 0.9115], ["Ca", 0.943, 0.8439, 0.9472], ["O", 0.5637, 0.6894, 0.8501], ["Sr", 0.9751, 0.3992, 0.6613], ["O", 0.8334, 0.6267, 0.9637]]}, "structure_after_r2scan": {"lattice_angstrom": [[9.567, 5.524, 0.0], [-9.567, 5.524, 0.0], [0.0, 0.0, 51.659]], "sites_fractional": [["Ga", 0.9951, 0.4887, 0.5455], ["Ga", 0.1682, 0.8342, 0.5366], ["Ga", 0.0004, 0.0123, 0.5454], ["Ga", 0.1842, 0.3394, 0.5449], ["Ga", 0.3335, 0.6798, 0.5449], ["Ga", 0.3287, 0.1559, 0.5455], ["Ga", 0.5014, 0.5013, 0.5381], ["Ga", 0.6649, 0.8209, 0.5455], ["Ga", 0.5203, 0.0085, 0.545], ["Ga", 0.6679, 0.3498, 0.5454], ["Ga", 0.8505, 0.6735, 0.5461], ["Ga", 0.8323, 0.1673, 0.5371], ["N", 0.1592, 0.6607, 0.5306], ["N", 0.3442, 0.9979, 0.531], ["N", 0.1709, 0.1683, 0.5311], ["N", 0.3396, 0.5141, 0.5305], ["N", 0.5068, 0.8363, 0.5315], ["N", 0.4926, 0.3281, 0.5311], ["N", 0.6769, 0.663, 0.5307], ["N", 0.8266, 0.995, 0.5309], ["N", 0.6725, 0.1831, 0.5301], ["N", 0.8391, 0.5043, 0.5314], ["N", 0.0054, 0.8464, 0.5306], ["N", 0.0092, 0.3304, 0.531], ["Ga", 0.1654, 0.6637, 0.4927], ["Ga", 0.3369, 0.0018, 0.4929], ["Ga", 0.1671, 0.1667, 0.4937], ["Ga", 0.3329, 0.502, 0.4928], ["Ga", 0.5011, 0.8337, 0.4939], ["Ga", 0.4989, 0.3311, 0.4931], ["Ga", 0.6696, 0.6675, 0.493], ["Ga", 0.8322, 0.9974, 0.4929], ["Ga", 0.6658, 0.1691, 0.4926], ["Ga", 0.8341, 0.5007, 0.4939], ["Ga", 0.9985, 0.8349, 0.4928], ["Ga", 0.0031, 0.3347, 0.493], ["N", 0.0, 0.5, 0.4805], ["N", 0.1667, 0.8333, 0.4805], ["N", 0.0, 0.0, 0.4805], ["N", 0.1667, 0.3333, 0.4805], ["N", 0.3333, 0.6667, 0.4805], ["N", 0.3333, 0.1667, 0.4805], ["N", 0.5, 0.5, 0.4805], ["N", 0.6667, 0.8333, 0.4805], ["N", 0.5, 0.0, 0.4805], ["N", 0.6667, 0.3333, 0.4805], ["N", 0.8333, 0.6667, 0.4805], ["N", 0.8333, 0.1667, 0.4805], ["Ga", 0.0, 0.5, 0.4426], ["Ga", 0.1667, 0.8333, 0.4426], ["Ga", 0.0, 0.0, 0.4426], ["Ga", 0.1667, 0.3333, 0.4426], ["Ga", 0.3333, 0.6667, 0.4426], ["Ga", 0.3333, 0.1667, 0.4426], ["Ga", 0.5, 0.5, 0.4426], ["Ga", 0.6667, 0.8333, 0.4426], ["Ga", 0.5, 0.0, 0.4426], ["Ga", 0.6667, 0.3333, 0.4426], ["Ga", 0.8333, 0.6667, 0.4426], ["Ga", 0.8333, 0.1667, 0.4426], ["N", 0.1667, 0.6667, 0.4302], ["N", 0.3333, 1.0, 0.4302], ["N", 0.1667, 0.1667, 0.4302], ["N", 0.3333, 0.5, 0.4302], ["N", 0.5, 0.8333, 0.4302], ["N", 0.5, 0.3333, 0.4302], ["N", 0.6667, 0.6667, 0.4302], ["N", 0.8333, 1.0, 0.4302], ["N", 0.6667, 0.1667, 0.4302], ["N", 0.8333, 0.5, 0.4302], ["N", 0.0, 0.8333, 0.4302], ["N", 1.0, 0.3333, 0.4302], ["Ga", 0.1667, 0.6667, 0.3923], ["Ga", 0.3333, 1.0, 0.3923], ["Ga", 0.1667, 0.1667, 0.3923], ["Ga", 0.3333, 0.5, 0.3923], ["Ga", 0.5, 0.8333, 0.3923], ["Ga", 0.5, 0.3333, 0.3923], ["Ga", 0.6667, 0.6667, 0.3923], ["Ga", 0.8333, 1.0, 0.3923], ["Ga", 0.6667, 0.1667, 0.3923], ["Ga", 0.8333, 0.5, 0.3923], ["Ga", 0.0, 0.8333, 0.3923], ["Ga", 1.0, 0.3333, 0.3923], ["N", 0.0, 0.5, 0.3799], ["N", 0.1667, 0.8333, 0.3799], ["N", 0.0, 0.0, 0.3799], ["N", 0.1667, 0.3333, 0.3799], ["N", 0.3333, 0.6667, 0.3799], ["N", 0.3333, 0.1667, 0.3799], ["N", 0.5, 0.5, 0.3799], ["N", 0.6667, 0.8333, 0.3799], ["N", 0.5, 0.0, 0.3799], ["N", 0.6667, 0.3333, 0.3799], ["N", 0.8333, 0.6667, 0.3799], ["N", 0.8333, 0.1667, 0.3799], ["Ga", 0.0, 0.5, 0.342], ["Ga", 0.1667, 0.8333, 0.342], ["Ga", 0.0, 0.0, 0.342], ["Ga", 0.1667, 0.3333, 0.342], ["Ga", 0.3333, 0.6667, 0.342], ["Ga", 0.3333, 0.1667, 0.342], ["Ga", 0.5, 0.5, 0.342], ["Ga", 0.6667, 0.8333, 0.342], ["Ga", 0.5, 0.0, 0.342], ["Ga", 0.6667, 0.3333, 0.342], ["Ga", 0.8333, 0.6667, 0.342], ["Ga", 0.8333, 0.1667, 0.342], ["N", 0.1667, 0.6667, 0.3296], ["N", 0.3333, 1.0, 0.3296], ["N", 0.1667, 0.1667, 0.3296], ["N", 0.3333, 0.5, 0.3296], ["N", 0.5, 0.8333, 0.3296], ["N", 0.5, 0.3333, 0.3296], ["N", 0.6667, 0.6667, 0.3296], ["N", 0.8333, 1.0, 0.3296], ["N", 0.6667, 0.1667, 0.3296], ["N", 0.8333, 0.5, 0.3296], ["N", 0.0, 0.8333, 0.3296], ["N", 1.0, 0.3333, 0.3296], ["H", 0.3333, 1.0, 0.3099], ["H", 0.1667, 0.1667, 0.3099], ["H", 0.3333, 0.5, 0.3099], ["H", 0.5, 0.8333, 0.3099], ["H", 0.6667, 0.6667, 0.3099], ["H", 0.6667, 0.1667, 0.3099], ["H", 0.8333, 0.5, 0.3099], ["H", 0.0, 0.8333, 0.3099], ["H", 1.0, 0.3333, 0.3099], ["Ga", 0.9799, 0.4768, 0.0021], ["Ga", 0.1597, 0.8315, 0.9998], ["Ga", 0.9973, 0.0026, 0.9987], ["Ga", 0.1681, 0.3341, 0.9995], ["Ga", 0.3288, 0.6705, 0.9985], ["Ga", 0.3382, 0.1635, 0.9975], ["Ga", 0.4966, 0.4985, 0.9973], ["Ga", 0.6611, 0.8275, 0.9957], ["Ga", 0.5025, 0.9998, 0.9982], ["Ga", 0.6645, 0.3349, 0.0099], ["Ga", 0.831, 0.6634, 0.9975], ["Ga", 0.8331, 0.1659, 0.006], ["N", 0.1517, 0.6563, 0.0114], ["N", 0.3336, 0.9958, 0.0116], ["N", 0.1708, 0.1664, 0.0113], ["N", 0.3331, 0.5036, 0.0116], ["N", 0.5001, 0.8338, 0.0114], ["N", 0.4959, 0.332, 0.0127], ["N", 0.665, 0.6645, 0.0107], ["N", 0.8263, 0.9953, 0.0117], ["N", 0.6662, 0.1668, 0.0137], ["N", 0.8301, 0.502, 0.0145], ["N", 0.9935, 0.8333, 0.0119], ["N", 0.0012, 0.3264, 0.0148], ["Ga", 0.1658, 0.6661, 0.0494], ["Ga", 0.3333, 0.9996, 0.0494], ["Ga", 0.1673, 0.1664, 0.0492], ["Ga", 0.3337, 0.5013, 0.0493], ["Ga", 0.5005, 0.8329, 0.0491], ["Ga", 0.4953, 0.3335, 0.0508], ["Ga", 0.6665, 0.6666, 0.0487], ["Ga", 0.8321, 0.9964, 0.0501], ["Ga", 0.6652, 0.1638, 0.052], ["Ga", 0.8358, 0.5042, 0.0518], ["Ga", 0.9989, 0.8332, 0.0495], ["Ga", 0.0022, 0.3337, 0.0518], ["N", 0.0, 0.5, 0.0627], ["N", 0.1667, 0.8333, 0.0627], ["N", 0.0, 0.0, 0.0627], ["N", 0.1667, 0.3333, 0.0627], ["N", 0.3333, 0.6667, 0.0627], ["N", 0.3333, 0.1667, 0.0627], ["N", 0.5, 0.5, 0.0627], ["N", 0.6667, 0.8333, 0.0627], ["N", 0.5, 0.0, 0.0627], ["N", 0.6667, 0.3333, 0.0627], ["N", 0.8333, 0.6667, 0.0627], ["N", 0.8333, 0.1667, 0.0627], ["Ga", 0.0, 0.5, 0.1006], ["Ga", 0.1667, 0.8333, 0.1006], ["Ga", 0.0, 0.0, 0.1006], ["Ga", 0.1667, 0.3333, 0.1006], ["Ga", 0.3333, 0.6667, 0.1006], ["Ga", 0.3333, 0.1667, 0.1006], ["Ga", 0.5, 0.5, 0.1006], ["Ga", 0.6667, 0.8333, 0.1006], ["Ga", 0.5, 0.0, 0.1006], ["Ga", 0.6667, 0.3333, 0.1006], ["Ga", 0.8333, 0.6667, 0.1006], ["Ga", 0.8333, 0.1667, 0.1006], ["N", 0.1667, 0.6667, 0.1129], ["N", 0.3333, 1.0, 0.1129], ["N", 0.1667, 0.1667, 0.1129], ["N", 0.3333, 0.5, 0.1129], ["N", 0.5, 0.8333, 0.1129], ["N", 0.5, 0.3333, 0.1129], ["N", 0.6667, 0.6667, 0.1129], ["N", 0.8333, 1.0, 0.1129], ["N", 0.6667, 0.1667, 0.1129], ["N", 0.8333, 0.5, 0.1129], ["N", 0.0, 0.8333, 0.1129], ["N", 1.0, 0.3333, 0.1129], ["Ga", 0.1667, 0.6667, 0.1508], ["Ga", 0.3333, 1.0, 0.1508], ["Ga", 0.1667, 0.1667, 0.1508], ["Ga", 0.3333, 0.5, 0.1508], ["Ga", 0.5, 0.8333, 0.1508], ["Ga", 0.5, 0.3333, 0.1508], ["Ga", 0.6667, 0.6667, 0.1508], ["Ga", 0.8333, 1.0, 0.1508], ["Ga", 0.6667, 0.1667, 0.1508], ["Ga", 0.8333, 0.5, 0.1508], ["Ga", 0.0, 0.8333, 0.1508], ["Ga", 1.0, 0.3333, 0.1508], ["N", 0.0, 0.5, 0.1632], ["N", 0.1667, 0.8333, 0.1632], ["N", 0.0, 0.0, 0.1632], ["N", 0.1667, 0.3333, 0.1632], ["N", 0.3333, 0.6667, 0.1632], ["N", 0.3333, 0.1667, 0.1632], ["N", 0.5, 0.5, 0.1632], ["N", 0.6667, 0.8333, 0.1632], ["N", 0.5, 0.0, 0.1632], ["N", 0.6667, 0.3333, 0.1632], ["N", 0.8333, 0.6667, 0.1632], ["N", 0.8333, 0.1667, 0.1632], ["Ga", 0.0, 0.5, 0.2011], ["Ga", 0.1667, 0.8333, 0.2011], ["Ga", 0.0, 0.0, 0.2011], ["Ga", 0.1667, 0.3333, 0.2011], ["Ga", 0.3333, 0.6667, 0.2011], ["Ga", 0.3333, 0.1667, 0.2011], ["Ga", 0.5, 0.5, 0.2011], ["Ga", 0.6667, 0.8333, 0.2011], ["Ga", 0.5, 0.0, 0.2011], ["Ga", 0.6667, 0.3333, 0.2011], ["Ga", 0.8333, 0.6667, 0.2011], ["Ga", 0.8333, 0.1667, 0.2011], ["N", 0.1667, 0.6667, 0.2135], ["N", 0.3333, 1.0, 0.2135], ["N", 0.1667, 0.1667, 0.2135], ["N", 0.3333, 0.5, 0.2135], ["N", 0.5, 0.8333, 0.2135], ["N", 0.5, 0.3333, 0.2135], ["N", 0.6667, 0.6667, 0.2135], ["N", 0.8333, 1.0, 0.2135], ["N", 0.6667, 0.1667, 0.2135], ["N", 0.8333, 0.5, 0.2135], ["N", 0.0, 0.8333, 0.2135], ["N", 1.0, 0.3333, 0.2135], ["H", 0.3333, 1.0, 0.2332], ["H", 0.1667, 0.1667, 0.2332], ["H", 0.3333, 0.5, 0.2332], ["H", 0.5, 0.8333, 0.2332], ["H", 0.6667, 0.6667, 0.2332], ["H", 0.6667, 0.1667, 0.2332], ["H", 0.8333, 0.5, 0.2332], ["H", 0.0, 0.8333, 0.2332], ["H", 1.0, 0.3333, 0.2332], ["O", 0.6486, 0.4007, 0.5786], ["Ca", 0.648, 0.0818, 0.6597], ["O", 0.8686, 0.1613, 0.6845], ["O", 0.3674, 0.167, 0.9625], ["O", 0.0767, 0.6324, 0.6312], ["O", 0.3272, 0.7942, 0.7434], ["Sr", 0.4197, 0.9774, 0.7113], ["O", 0.9662, 0.4273, 0.5791], ["O", 0.4127, 0.9579, 0.6316], ["O", 0.186, 0.1855, 0.6825], ["O", 0.0729, 0.9522, 0.6302], ["O", 0.2964, 0.3398, 0.8025], ["O", 0.7533, 0.9598, 0.6313], ["Ca", 0.6744, 0.8127, 0.8159], ["Sr", 0.0992, 0.6474, 0.7137], ["Ca", 0.4622, 0.3088, 0.7157], ["O", 0.1503, 0.0174, 0.7932], ["O", 0.6485, 0.7564, 0.5789], ["Ca", 0.8559, 0.8448, 0.6038], ["O", 0.1982, 0.85, 0.6859], ["O", 0.1502, 0.3366, 0.9648], ["Sr", 0.3207, 0.5252, 0.9393], ["Sr", 0.3907, 0.3065, 0.899], ["O", 0.9078, 0.3996, 0.9694], ["Ca", 0.972, 0.0712, 0.6563], ["Ca", 0.189, 0.8598, 0.7676], ["Ca", 0.0104, 0.8447, 0.8207], ["Sr", 0.4943, 0.5168, 0.769], ["Sr", 0.3095, 0.7392, 0.6582], ["O", 0.0751, 0.7851, 0.8618], ["O", 0.8809, 0.5471, 0.684], ["Ca", 0.072, 0.6077, 0.8386], ["Ca", 0.2648, 0.1621, 0.8276], ["O", 0.313, 0.0842, 0.7368], ["Ca", 0.9696, 0.7369, 0.6567], ["O", 0.7419, 0.6231, 0.6312], ["O", 0.5432, 0.8589, 0.6848], ["Ca", 0.3602, 0.5458, 0.8245], ["O", 0.5322, 0.5177, 0.6854], ["Ca", 0.8545, 0.5145, 0.6045], ["O", 0.229, 0.5594, 0.8561], ["Ca", 0.6451, 0.4053, 0.6598], ["O", 0.309, 0.693, 0.9642], ["Ca", 0.2346, 0.1907, 0.7619], ["Sr", 0.757, 0.6288, 0.7125], ["O", 0.1328, 0.254, 0.9073], ["Sr", 0.675, 0.2409, 0.8796], ["Ca", 0.3162, 0.4005, 0.6581], ["O", 0.8415, 0.7684, 0.9058], ["Ca", 0.5329, 0.847, 0.7646], ["O", 0.6542, 0.4117, 0.9046], ["Ca", 0.1841, 0.171, 0.9455], ["Sr", 0.3059, 0.0792, 0.6571], ["O", 0.2023, 0.5138, 0.69], ["Ca", 0.6433, 0.7354, 0.6572], ["Sr", 0.6664, 0.3088, 0.9473], ["O", 0.6076, 0.052, 0.577], ["O", 0.7615, 0.9848, 0.787], ["O", 0.1436, 0.8318, 0.9646], ["Ca", 0.4229, 0.6118, 0.7111], ["Sr", 0.1832, 0.8448, 0.6017], ["O", 0.0648, 0.6923, 0.8003], ["O", 0.9797, 0.7539, 0.7428], ["Ca", 0.7556, 0.9532, 0.7059], ["Ca", 0.6197, 0.9595, 0.9335], ["O", 0.8038, 0.7306, 0.7987], ["Ca", 0.3367, 0.9635, 0.9431], ["O", 0.4813, 0.5711, 0.9041], ["O", 0.7483, 0.2916, 0.6328], ["O", 0.2583, 0.3707, 0.5776], ["O", 0.9771, 0.049, 0.5791], ["Sr", 0.994, 0.1444, 0.7996], ["Ca", 0.4153, 0.7047, 0.8809], ["O", 0.4784, 0.6928, 0.7941], ["O", 0.5264, 0.1928, 0.6831], ["Sr", 0.1864, 0.5068, 0.6044], ["Sr", 0.8492, 0.5724, 0.7753], ["Ca", 0.536, 0.5159, 0.6058], ["O", 0.9894, 0.0212, 0.9639], ["O", 0.0779, 0.282, 0.6308], ["O", 0.859, 0.8524, 0.684], ["O", 0.0304, 0.0589, 0.8402], ["Sr", 0.0133, 1.0, 0.8851], ["Ca", 0.854, 0.8772, 0.7619], ["Sr", 0.6672, 0.6136, 0.876], ["O", 0.4245, 0.6146, 0.6323], ["O", 0.3024, 0.0946, 0.5791], ["Ca", 0.0753, 0.391, 0.8813], ["O", 0.9009, 0.4249, 0.8637], ["Ca", 0.1112, 0.2848, 0.7114], ["O", 0.5475, 0.0468, 0.9642], ["Sr", 0.0904, 0.97, 0.7111], ["Sr", 0.5253, 0.845, 0.6045], ["O", 0.3089, 0.7216, 0.5781], ["Sr", 0.9352, 0.5967, 0.8957], ["Ca", 0.6597, 0.64, 0.9386], ["O", 0.4878, 0.4798, 0.9625], ["O", 0.661, 0.8201, 0.9605], ["O", 0.6417, 0.4543, 0.7463], ["Ca", 0.284, 0.9463, 0.8809], ["O", 0.4232, 0.3115, 0.631], ["O", 0.3254, 0.3953, 0.7351], ["Ca", 0.1824, 0.1775, 0.6033], ["O", 0.7554, 0.1848, 0.9191], ["O", 0.3936, 0.1669, 0.8641], ["Ca", 0.9698, 0.2878, 0.9377], ["O", 0.9283, 0.7123, 0.5788], ["Sr", 0.524, 0.1835, 0.6042], ["Ca", 0.0832, 0.6132, 0.9544], ["Sr", 0.8583, 0.1782, 0.6027], ["O", 0.0775, 0.5103, 0.9173], ["O", 0.0171, 0.095, 0.7436], ["O", 0.4324, 0.8992, 0.9042], ["O", 0.6436, 0.7683, 0.7377], ["O", 0.1885, 0.0008, 0.915], ["Ca", 0.9788, 0.8484, 0.9424], ["O", 0.5507, 0.6949, 0.8505], ["Sr", 0.9631, 0.3969, 0.6621], ["O", 0.8367, 0.6362, 0.9624]]}, "definitions": "The barrier for holes is the channel's valence edge less the insulator's, and that for electrons is the insulator's conduction edge less the channel's. By our own rule, the glass's valence edge passes over one filled level for every 20 anions, which in oxides usually puts it 0.2 to 0.7 eV under the highest, and with nitrogen can put it further. Its conduction edge passes over up to as many empty levels that are spread over fewer than ten atoms.", "notes_on_the_results": {"caveats": ["Half or more of this design's stacks partly crystallised, so its mean barriers aren't those of a wholly amorphous insulator."]}, "run_times": ["r²SCAN and HSE06 on the channel's crystal (4 atoms): 11 s on 16 vCPUs (Intel Xeon).", "melt, quench and vibrations of the glass with PET-MAD, 6 runs (110 atoms): 2,472 to 2,746 s each on 4 vCPUs (AMD EPYC).", "r²SCAN relaxation of the glass in the DFT code, 6 runs (110 atoms): 122 to 479 s each on 16 vCPUs (AMD EPYC, Intel Xeon).", "levels of the glass in the DFT code, once with HSE06 and twice with dielectric-dependent PBE0, 6 runs (110 atoms): 373 to 615 s each on 16 vCPUs (AMD EPYC, Intel Xeon).", "melt and quench of the insulator on the channel with PET-MAD, 10 runs (287 atoms): 620 to 2,067 s each on 16 vCPUs (AMD EPYC, Intel Xeon).", "r²SCAN relaxation of the stack in the DFT code, 10 runs (377 atoms): 573 to 1,447 s each on 16 vCPUs (AMD EPYC, Intel Xeon)."]}